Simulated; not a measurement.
{"formula": "Cd4ZnTe5", "space_group": "R3m", "property": "electric field gradients and quadrupole couplings", "method": {"name": "r²SCAN+rVV10", "program": "dft", "known_error": "In our tests on 74 crystals, 83 quadrupole couplings of various elements lay typically 10% from the measured ones, and within 25% four times in five, though small ones can be far off."}, "notes": ["The gradients are for atoms at rest. Vzz is the tensor's principal value of largest size. A coupling is the size of eQVzz/h, for the isotope's tabulated quadrupole moment Q (Stone, IAEA, INDC(NDS)-0833, 2021). A site's number counts its element's sites in the structure's order.", "Spin–orbit coupling is left out, which can move the gradients at and beside Te. In our tests it moved some heavy elements' by next to nothing, and Bi's in Bi₂Se₃ by over half.", "The remaining notes are on the crystal's structure and ground state.", "Without spin–orbit coupling, a narrow gap in r²SCAN+rVV10 of a compound of Sb, Te, Hg or Tl can be too wide as well as too narrow.", "With spin–orbit coupling a gap in r²SCAN+rVV10 is usually too narrow, so it needn't be nearer the real one than the gap without."], "values": {"sites": {"Cd1": {"Vzz_1e21_V_per_m2": -0.103, "asymmetry": 0.0}, "Cd2": {"Vzz_1e21_V_per_m2": -0.59, "asymmetry": 0.0}, "Cd3": {"Vzz_1e21_V_per_m2": 0.121, "asymmetry": 0.0}, "Cd4": {"Vzz_1e21_V_per_m2": -0.079, "asymmetry": 0.0}, "Zn": {"Vzz_1e21_V_per_m2": -0.83, "asymmetry": 0.0, "Vzz_axis": "along c (towards a neighbouring Te)", "isotope": "67Zn", "quadrupole_coupling_size_MHz": 2.45, "highest_NQR_line_MHz": 0.734}, "Te1": {"Vzz_1e21_V_per_m2": -7.64, "asymmetry": 0.0}, "Te2": {"Vzz_1e21_V_per_m2": 3.42, "asymmetry": 0.0}, "Te3": {"Vzz_1e21_V_per_m2": 3.47, "asymmetry": 0.0}, "Te4": {"Vzz_1e21_V_per_m2": 2.44, "asymmetry": 0.0}, "Te5": {"Vzz_1e21_V_per_m2": 3.36, "asymmetry": 0.0}}}, "structure": {"cell": {"a": 4.543, "c": 55.945}, "sites": [["Cd", "3a", 0, 0, 0], ["Cd", "3a", 0, 0, 0.1969], ["Cd", "3a", 0, 0, 0.4015], ["Cd", "3a", 0, 0, 0.5985], ["Zn", "3a", 0, 0, 0.7997], ["Te", "3a", 0, 0, 0.1465], ["Te", "3a", 0, 0, 0.3512], ["Te", "3a", 0, 0, 0.5482], ["Te", "3a", 0, 0, 0.7526], ["Te", "3a", 0, 0, 0.9497]], "relaxed_in": "r²SCAN+rVV10", "starting_structure": "a calculated one from the Alexandria database"}, "ground_state": {"method": "r²SCAN+rVV10", "program": "dft", "energy_above_hull_meV_per_atom": 14, "magnetic_order": "none"}, "run_times": {"this_property": ["r²SCAN+rVV10 single point with electric field gradients (10 atoms, 128 k-points): 19 s on 4 vCPUs (AMD EPYC)."]}}